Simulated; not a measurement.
{"formula": "La4Cu6MnS10", "space_group": "P-1", "property": "the paramagnet's gap, local moments and mass enhancement, from its d electrons' repulsion", "method": {"name": "DFT+DMFT, starting from the crystal as relaxed in r²SCAN", "program": "w2dynamics 1.1.5; Quantum ESPRESSO 7.5; TRIQS 4.0.2", "settings": {"double_counting": "following", "bands": "pbesol", "kelvin": 600, "anion_u": true}, "run_in": "PBEsol+DMFT at 600 K", "by_quantity": ["band gap: PBEsol+DMFT at 600 K, paramagnetic"], "in_general": "Dynamical mean-field theory solves open d shells' density–density repulsion by quantum Monte Carlo, without magnetic order, spin–orbit coupling or correlations between atoms. It starts from DFT, with a fixed U lowering anions' p levels. U is from linear response (±0.5 eV), and J 70% of the atom's. Gaps are mostly within 1 eV of measurement (Fe₂O₃'s is nearly doubled), γ within about threefold. Some Mott insulators stay metallic. This calculation starts from PBEsol's bands. In our tests, whose pseudopotentials kept their model core charges, its gaps on r²SCAN's and PBEsol's bands differed by up to about 0.8 eV, either way. On r²SCAN's bands with those pseudopotentials, over a third of the high-spin oxides of Mn, Fe and Co didn't settle, and so got no values. On PBEsol's, the fluoride MnF₂'s gap is 2 to 4 eV too narrow. Quantum ESPRESSO gives the bands and U. TRIQS gives the orbitals and lattice sums, and w2dynamics the Monte Carlo, which TRIQS repeats. Our own scripts run the loop, fit the self-energy, and derive gaps, masses and γ.", "caveats": ["A broad band may give none, though it holds many states. The gap is found from a self-energy that is continued from imaginary frequencies, so gaps that differ by under about 0.4 eV may differ only by noise.", "Hund's coupling, the double counting and the use of a U on anions were chosen here to suit measured gaps, masses and heat capacities, perhaps including this crystal's."]}, "values": {"paramagnet's_state_by_DMFT_(insulator_semimetal_bad_metal_damped_metal_or_Fermi_liquid)": "insulator", "paramagnet's_gap_by_DMFT_in_eV": 1.7, "magnetic_ions'_share_of_the_states_at_the_poorer_edge_of_the_gap_by_DMFT_taken_as_0_if_there_is_no_gap_or_a_wide_band_sets_it_in_%": 1, "mass_enhancement_by_DMFT": null, "electronic_heat_capacity_coefficient_γ_by_DMFT_per_formula_unit_in_mJ/(mol_K²)": null, "paramagnet's_largest_lasting_local_moment_along_one_axis_by_DMFT_in_μB": 4.8, "largest_instantaneous_local_moment_along_one_axis_by_DMFT_in_μB": 4.81}, "structure": {"cell": {"a": 6.604, "b": 7.301, "c": 8.822, "alpha": 83.56, "beta": 74.3, "gamma": 89.86}, "sites": [["La", "2i", 0.2234, 0.426, 0.6722], ["La", "2i", 0.4421, 0.0899, 0.2523], ["Cu", "2i", 0.057, 0.8391, 0.5492], ["Cu", "2i", 0.1671, 0.4041, 0.0734], ["Cu", "2i", 0.2764, 0.7039, 0.1543], ["Mn", "1a", 0, 0, 0], ["S", "2i", 0.0293, 0.9142, 0.283], ["S", "2i", 0.1802, 0.4069, 0.3315], ["S", "2i", 0.1804, 0.6924, 0.9187], ["S", "2i", 0.372, 0.2056, 0.9258], ["S", "2i", 0.41, 0.7707, 0.4997]], "relaxed_in": "r²SCAN", "starting_structure": "a measured one from the Crystallography Open Database"}, "notes_on_the_results": {"notes": ["The paramagnet is an insulator, with a gap of 1.7 eV, where the bands have none. In their nearest 0.5 eV, the main bodies of states are 3% Mn d on the filled side and 1% Mn d on the empty one.", "Mn's d shell holds 5.10 electrons with its share of the bonds (5.81 in the bands), and that number fluctuates by ±0.43. Electrons in each orbital, lowest level first (x and y lie about along the site's four shortest bonds): t₂g 1.00; t₂g (dxz) 1.01; t₂g 1.01; eg (dz²) 1.03; eg (dx²−y²) 1.05.", "Mn's moment is 4.81 μB at any instant, as a root mean square along one axis, and 4.78 μB of that lasts rather than being screened. Its d states peak at about −2.7 and +3.4 eV from the middle of the gap. Peaks that lie over 1 eV away are rough, and may merge. A broad band may give none, though it holds many states. The gap is found from a self-energy that is continued from imaginary frequencies, so gaps that differ by under about 0.4 eV may differ only by noise."]}, "run_times": {"this_calculation": ["Quantum ESPRESSO, DFPT@PBEsol linear-response Hubbard U with its ground state, 2 runs (21 atoms, 1 perturbed atom): 5.6 min (coarse k- and q-meshes) and 36 min (coarse k-mesh, q-mesh spanning at least 12 Å) on 16 vCPUs."]}}